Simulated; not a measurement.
{"formula": "FrZnNiF6", "space_group": "Imma", "property": "magnetic ground state among collinear orders", "method": {"name": "r²SCAN+U (U = 2.4 eV on Ni)", "program": "dft", "known_error": "On oxides and halides with a U in our tests, it told rightly whether a magnet has a net moment or is an antiferromagnet in 158 of 184, missed measured ordered moments by 0.3 μB on average, and gave an order to 10 of 11 that really have none."}, "notes": ["The moments are spins alone, and a site's is that within a sphere whose radius is about 0.4 of its atom's shortest bond.", "The values with spin–orbit coupling rest on a further run, with no atom moved and the spins started along c. All the others leave it out.", "Nearly all the compounds of Fr from which the hull is built are copies of like elements' compounds, so a missing competing phase is likelier than usual.", "In our tests on five chlorides and bromides, the gap in r²SCAN with a U was up to 1.5 eV too narrow. We have tested no fluoride, whose gap may be several eV too narrow."], "caution": "Some of these results are doubtful; see the notes after them.", "structure": {"cell": {"a": 7.151, "b": 7.479, "c": 10.137}, "sites": [["Fr", "4e", 0, 0.25, 0.6287], ["Zn", "4c", 0.25, 0.25, 0.25], ["Ni", "4a", 0, 0, 0], ["F", "4e", 0, 0.25, 0.3252], ["F", "4e", 0, 0.25, 0.9358], ["F", "16j", 0.1821, 0.0505, 0.1207]], "relaxed_in": "r²SCAN+U (U = 2.4 eV on Ni)", "starting_structure": "a guess, made by putting other elements into another crystal's structure, with its cell estimated from like compounds, by learned potentials and a fit to DFT's volumes"}, "values": {"magnetic_order": "antiferromagnetic", "kind_of_order_is_decided_in_this_method": true, "net_moment_μB_per_formula_unit": 0.0, "site_moments_μB": {"Ni": [0.96, -0.96]}, "with_spin_orbit": {"sizes_of_spin_moments_μB": {"Ni": 0.96}}, "without_it_on_the_same_k_points": {"sizes_of_spin_moments_μB": {"Ni": 0.96}}, "list_of_orders": [{"order": "the ground state's order (spins opposed in all of the Ni–Ni pairs at 3.73 Å, none at 6.21 Å and none at 7.15 Å)", "energy_meV_per_magnetic_atom": -33}, {"order": "spins opposed in all of the Ni–Ni pairs at 3.73 Å, half at 6.21 Å and all at 7.15 Å", "energy_meV_per_magnetic_atom": -32}, {"order": "spins opposed in all of the Ni–Ni pairs at 3.73 Å, all at 6.21 Å and none at 7.15 Å", "energy_meV_per_magnetic_atom": -30}, {"order": "spins opposed in half of the Ni–Ni pairs at 3.73 Å, half at 6.21 Å and all at 7.15 Å", "energy_meV_per_magnetic_atom": -15.3}, {"order": "parallel spins", "energy_meV_per_magnetic_atom": 0}]}, "ground_state": {"method": "r²SCAN+U", "program": "dft", "energy_above_hull_meV_per_atom": 1}, "notes_on_the_results": {"notes": ["By their coarse meshes of k-points, the list's energies can be several meV off.", "Spins are opposed in all of the Ni–Ni pairs at 3.74 Å. The spins form alternating (010) layers, 3.7 Å apart. The pairs that F bridges at over 140° are Ni–F–Ni at 3.74 Å (142°), all opposed.", "This is the lowest state found from 11 collinear starts. The list's distances and energies, per Ni, are from rougher runs with fewer k-points, on the structure relaxed from parallel spins. With the two compared states relaxed and with the full k-points, this state lies 35 meV per Ni below parallel spins. The list leaves out further states, from −15.2 up.", "The electrons with a U may settle in several states, and this is the lowest that a search found in this cell."]}}